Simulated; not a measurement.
{"formula": "Ga4GeSb2Te", "space_group": "I-42m", "property": "surface energy and band edges", "of": {"face": "(1 0 1)", "termination": "half a plane of Te, with Ga at 0.81 Å beneath it as cut"}, "method": {"name": "r²SCAN+rVV10 on a slab, with HSE06 for the band edges that are marked so", "program": "dft", "known_error": "In our tests on ten faces, ionisation energies were on average 0.4 eV off in HSE06 and 0.8 in r²SCAN, and up to 1.1 and 1.7 too low (MgO), and seven faces' affinities 0.3 and 0.4 eV off on average, and up to 0.9 and 1.2; the surface energy is untested."}, "notes": ["The cut leaves half of one plane on each side, and a face that ends in a whole plane can have very different values.", "The cut breaks 4.9 Ga–Sb (2.63 Å) and 4.9 Ga–Te (2.75 Å) bonds per nm², for the two new faces together.", "The slab is bare and stoichiometric. A learned potential (PET-OMat) chose its cut and starting positions, from which r²SCAN+rVV10 relaxed it, with its middle held. A reconstruction may have been missed.", "The remaining notes are on the crystal's structure and ground state.", "The ground state's two gaps alone don't show whether spin–orbit coupling has inverted the bands.", "Without spin–orbit coupling, a narrow gap in r²SCAN+rVV10 of a compound of Sb, Te, Hg or Tl can be too wide as well as too narrow.", "With spin–orbit coupling a gap in r²SCAN+rVV10 is usually too narrow, unless the bands are inverted, so it needn't be nearer the real one than the gap without."], "caution": "Some of these results are doubtful; see the notes after them.", "values": {"surface_energy_J_per_m2": 0.77, "ionisation_energy_eV": 4.88, "electron_affinity_eV": 4.32, "ionisation_energy_hse06_eV": 5.02, "electron_affinity_hse06_eV": 4.11, "gap_at_face_eV": 0.56, "tensile_surface_stress_averaged_over_directions_N_per_m": 0.5, "outer_atoms_move_out_from_slab_middle_A": {"Te": -0.01}}, "structure": {"cell": {"a": 6.022, "c": 12.047}, "sites": [["Ga", "8i", 0.228, 0.228, 0.1223], ["Ge", "2a", 0, 0, 0], ["Sb", "4d", 0, 0.5, 0.25], ["Te", "2b", 0, 0, 0.5]], "relaxed_in": "r²SCAN+rVV10", "starting_structure": "a calculated one, made by putting other elements into a structure from the Materials Project or the Crystallography Open Database and relaxing it with the learned potential PET-OMat", "slab": {"atoms": 64, "thickness_A": 21.5, "surface_cell": {"a": 6.02, "b": 13.47, "gamma": 90.0}}}, "ground_state": {"method": "r²SCAN+rVV10", "program": "dft", "energy_above_hull_meV_per_atom": 5, "magnetic_order": "none"}, "notes_on_the_results": {"notes": ["The values leave out spin–orbit coupling, which takes the crystal's gap from 0.56 to 0.37 eV, and can move both band edges. If it inverts the bands, the real face may have states that cross the gap."]}, "run_times": {"this_property": ["The learned potential PET-OMat, first guess at the structure, which DFT may not use (8 atoms): 10 s on 4 vCPUs (AMD EPYC).", "The learned potential PET-OMat, screening and relaxations of candidate slabs, 3 runs (at most 128 atoms): from 51 s (1 face) to 5.8 min (13 faces) on 16 vCPUs (AMD EPYC), summing to 8.1 min.", "r²SCAN+rVV10 single point, 23 runs: from 15 s (24 atoms, 9 k-points, cell with vacuum) to 4.7 min (64 atoms, 45 k-points, cell with vacuum) on 16 vCPUs (AMD EPYC), summing to 26 min.", "r²SCAN+rVV10 single point, 2 runs: 13 s (8 atoms, 128 k-points) and 71 s (16 atoms, 105 k-points) on 4 vCPUs.", "r²SCAN+rVV10 relaxation in a fixed cell, 8 runs (cell with vacuum): from 60 s (40 atoms, 9 k-points, 6 steps) to 2.3 min (64 atoms, 8 k-points, 7 steps) on 16 vCPUs (AMD EPYC), summing to 12 min.", "r²SCAN+rVV10 single point with band energies, 4 runs (cell with vacuum): from 98 s (40 atoms, 16 k-points, bands at 20 k-points) to 3.2 min (64 atoms, 15 k-points, bands at 17 k-points) on 16 vCPUs (AMD EPYC), summing to 10 min.", "r²SCAN+rVV10 single point with band energies, 2 runs (8 atoms, bands at 1 k-point): 12 s (75 k-points) and 12 s (5×5×5 k-mesh) on 4 vCPUs (AMD EPYC).", "HSE06 single point with band energies (8 atoms, 75 k-points, bands at 2 k-points): 26 s on 16 vCPUs (AMD EPYC).", "HSE06 single point, 3 runs (48 atoms, 6 k-points, cell with vacuum): 26 to 47 min each on 32 vCPUs, summing to 1.9 h.", "HSE06 single point (24 atoms, 9 k-points, cell with vacuum): 10 min on 16 vCPUs (AMD EPYC).", "Together these used 80 vCPU-hours.", "These runs were for 6 cuts of its faces together."]}}